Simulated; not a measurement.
{"formula": "NbVCu", "space_group": "P2_1/m", "property": "magnetic ground state among collinear orders", "method": {"name": "r²SCAN", "program": "dft", "known_error": "On metals of V to Ni other than oxides and halides in our tests, it told rightly whether a magnet has a net moment or is an antiferromagnet in 82 of 96, made strong magnets' net moments 14% too large on average, and gave moments to 13 of 22 that have no magnetic order. Its competing phases and elements may have used any of our builds. Put on one zero, their energies agreed within 0.13 meV per atom in nine of ten, but about one magnetic run in fifty ended in another state."}, "notes": ["The moments are spins alone, and a site's is that within a sphere whose radius is about 0.4 of its atom's shortest bond.", "Plain r²SCAN's moments in the antiferromagnetic metals that we tested were about right where the measured ones are large, but 1 to 2 μB too high where those are about 2 μB or less. Plain r²SCAN also gives moments, small or large, to many metals that have no magnetic order."], "caution": "Some of these results are doubtful; see the notes after them.", "structure": {"cell": {"a": 2.611, "b": 4.366, "c": 7.581, "beta": 92.72}, "sites": [["Nb", "2e", 0.0063, 0.25, 0.2302], ["V", "2e", 0.6632, 0.25, 0.57], ["Cu", "2e", 0.4556, 0.25, 0.9078]], "relaxed_in": "r²SCAN", "starting_structure": "a calculated one from the Alexandria database"}, "values": {"magnetic_order": "antiferromagnetic", "kind_of_order_is_decided_in_this_method": true, "net_moment_μB_per_formula_unit": 0.0, "site_moments_μB": {"V": [0.77, -0.77]}, "list_of_orders": [{"order": "the ground state's order (spins opposed in half of the V–V pairs at 2.53 Å, all at 2.62 Å and half at 6.98 Å)", "energy_meV_per_magnetic_atom": -5.2}, {"order": "spins opposed in none of the V–V pairs at 2.53 Å, none at 2.62 Å and all at 6.98 Å (0.3 μB on V)", "energy_meV_per_magnetic_atom": -2.4}, {"order": "spins opposed in all of the V–V pairs at 2.53 Å, all at 2.62 Å and none at 6.98 Å (0.6 μB on V)", "energy_meV_per_magnetic_atom": -0.3}, {"order": "parallel spins (0.2 μB on V)", "energy_meV_per_magnetic_atom": 0}]}, "ground_state": {"method": "r²SCAN", "program": "dft", "energy_above_hull_meV_per_atom": 75}, "notes_on_the_results": {"notes": ["By their coarse meshes of k-points, the list's energies can be several meV off.", "Spins are opposed in half of the V–V pairs at 2.56 Å and in all at 2.61 Å. The spins form alternating (110) layers, 2.2 Å apart. DFT often gives a metal weak moments that the real one lacks, so this one's may not be real.", "This is the lowest state found from 13 collinear starts. The list's distances and energies, per V, are from rougher runs with fewer k-points, on the structure relaxed from parallel spins. With the two compared states relaxed and with the full k-points, this state lies 9.6 meV per V below parallel spins. The list leaves out further states, from +1.8 up.", "In its magnetic order, a distortion strains the crystal by up to 0.4% and shifts atoms by up to 0.01 Å, which is averaged out in the structure that is given."]}}